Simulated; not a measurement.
{"formula": "K4IrO4", "space_group": "C2/m", "property": "magnetic ordering temperature, exchange couplings and magnons", "method": {"name": "r²SCAN fit to collinear orders' energies, with a classical Monte Carlo", "program": "The DFT code and UppASD 6.0.2", "known_error": "On insulators in our tests, it came within a quarter of the measured ordering temperature for 8 of 17, and was mostly too high."}, "notes": ["These values belong to the calculated collinear order, which may well not be the real one, and another order would have others.", "The couplings are from the energies of collinear orders, with the relaxed crystal held. 20 runs were made, in cells of up to 36 atoms. The k-meshes have 12 to 32 points.", "The model leaves out anisotropy, which can hold a collinear order against a small gain.", "The Curie–Weiss temperature is much rougher than an ordering temperature, and can have the wrong sign where couplings compete.", "A coupling's neighbours are the number of such pairs that an atom of its first site has, on average.", "With the same couplings, quantum spins S would have mean-field and Curie–Weiss temperatures (S + 1)/S times as large as these classical ones.", "The values leave out spin–orbit coupling.", "The remaining notes are on the crystal's structure and ground state.", "With spin–orbit coupling a gap in r²SCAN is usually too narrow, so it needn't be nearer the real one than the gap without.", "The magnetic orders were compared without spin–orbit coupling, which is strong on Ir, and can change which is lowest.", "r²SCAN can choose the wrong magnetic order, or give one to a crystal that really has none."], "caution": "Some of these results are doubtful; see the notes after them.", "values": {"neel_temperature_K": null, "mean_field_temperature_K": null, "curie_weiss_temperature_K": -9.0, "model_keeps_the_order": false, "magnon_bandwidth_meV": null, "mean_spins_with_what_they_induce_μB": {"Ir": 3.0}, "chief_couplings": [{"pair": "Ir–Ir", "distance_Å": 5.55, "neighbours": 4, "spins": "half opposed", "J_meV": -0.12}, {"pair": "Ir–Ir", "distance_Å": 6.13, "neighbours": 2, "spins": "opposed", "J_meV": -0.08}, {"pair": "Ir–Ir", "distance_Å": 6.31, "neighbours": 2, "spins": "opposed", "J_meV": -0.96}, {"pair": "Ir–Ir", "distance_Å": 7.31, "neighbours": 4, "spins": "half opposed", "J_meV": 0.08}, {"pair": "Ir–Ir", "distance_Å": 8.8, "neighbours": 4, "spins": "parallel", "J_meV": -0.02}]}, "structure": {"cell": {"a": 9.13, "b": 6.313, "c": 6.134, "beta": 105.58}, "sites": [["K", "4i", 0.192, 0, 0.586], ["K", "4i", 0.3783, 0, 0.1382], ["Ir", "2a", 0, 0, 0], ["O", "8j", 0.1102, 0.2137, 0.1993]], "relaxed_in": "r²SCAN", "starting_structure": "a calculated one from the Materials Project"}, "ground_state": {"method": "r²SCAN", "program": "dft", "energy_above_hull_meV_per_atom": 0, "magnetic_order": "antiferromagnetic"}, "notes_on_the_results": {"notes": ["They are fitted to E = −Σ J e·e over pairs of unit vectors, so a positive J favours parallel spins. There are 7 couplings, out to 9.1 Å, which take in those of longer bonds. Of the couplings, 2 are too small to tell from none, and taken as none. The fit misses the energies by 0.01 meV per spin, where those energies span 2.2 meV per spin.", "All of one atom's couplings add up to: Ir +2.00 meV. In such a sum each counts as positive where it favours this order. In the model, parallel spins lie 2.2 meV per spin above this order, with the structure held.", "Cooled in UppASD, the model ends in a spiral or canted state, 0.02 meV per spin below this order. That gain is 1.7% of the cooled state's energy. In that state the Ir–Ir pairs at 5.55 Å that are parallel in this order have a mean cosine of −0.14, and the Ir–Ir pairs at 5.55 Å that are opposed in this order have a mean cosine of +0.01.", "In a classical Monte Carlo (UppASD) the cooled state orders at 2.0 K, against 7.9 K in mean field. Since that state isn't the collinear order that was calculated, neither of its temperatures is given as a value. Many other orders have almost the same energy, and the order in which the simulated sample began may only be frozen in, so the Monte Carlo's figure is an upper bound.", "The remaining notes are on the crystal's structure and ground state.", "Without a U, the gap in r²SCAN of a compound with moments on an open d shell can be several times too narrow."]}, "run_times": {"this_property": ["r²SCAN single point, 14 runs (spin-polarised): from 6 s (18 atoms, 32 k-points) to 20 s (36 atoms, 18 k-points) on 16 vCPUs (AMD EPYC), summing to 2.5 min.", "r²SCAN single point, 6 runs (18 atoms, spin-polarised): from 15 s (24 k-points) to 20 s (30 k-points) on 4 vCPUs (AMD EPYC), summing to 1.7 min.", "UppASD, classical Heisenberg Monte Carlo temperature scan with the model's ground state (2 spins and 16 couplings per cell, supercells of some thousands of spins): 57 s on 16 vCPUs (Intel Xeon).", "Together these used 62 vCPU-minutes."]}}